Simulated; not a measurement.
{"material": "amorphous Zr₈₅La₁₅ oxynitride with 30% N", "nominal_atomic_percent": {"La": 5.61, "N": 18.78, "O": 43.82, "Zr": 31.79}, "how_its_cells_were_made": "The learned potential PET-MAD-S 1.6 cooled 6 melts of about 100 atoms (starting temperature 3800 to 4100 K) at 83 to 270 K/ps, with its pressure corrected to DFT's, to 45% of their starting temperature, and then to 300 K in a few ps. VASP, in r²SCAN+rVV10 without spin, then relaxed each glass's atoms and volume at 0 K. Springs kept the hot anions from pairing. So fast a quench leaves more disorder than a real glass has, and the composition may really crystallise or unmix.", "cell": "Number 2 of 6. One cell's values scatter about the glass's.", "atoms_in_the_cell": {"La": 6, "N": 18, "O": 44, "Zr": 31}, "structure": {"method": "A learned potential's quench, last relaxed in r²SCAN+rVV10 by our DFT code.", "cubic_cell_side_angstrom": 11.091, "positions_angstrom": {"La": [[0.32, 10.69, 0.13], [0.76, 9.14, 7.32], [2.34, 5.98, 2.15], [7.21, 2.86, 5.5], [5.63, 7.41, 1.32], [7.44, 4.67, 9.75]], "N": [[0.2, 4.78, 8.65], [8.62, 8.15, 2.46], [2.4, 0.93, 0.07], [4.06, 9.08, 0.24], [10.95, 2.14, 1.13], [0.5, 1.01, 4.09], [7.18, 7.17, 8.78], [0.21, 4.56, 5.71], [7.0, 10.76, 8.68], [8.15, 2.94, 1.4], [3.75, 2.78, 9.03], [9.79, 8.42, 10.89], [6.93, 8.95, 10.96], [4.13, 2.73, 1.54], [0.18, 1.57, 9.4], [9.79, 5.4, 0.07], [1.84, 3.91, 0.15], [10.47, 9.69, 5.11]], "O": [[6.04, 7.82, 3.87], [9.84, 7.51, 8.21], [9.08, 3.02, 9.23], [8.49, 4.74, 7.05], [3.56, 7.76, 2.9], [10.25, 5.48, 2.77], [7.99, 10.83, 4.83], [2.07, 3.61, 3.37], [4.47, 5.19, 3.13], [9.11, 2.17, 4.23], [2.46, 3.61, 6.74], [5.38, 0.49, 11.02], [5.98, 2.98, 10.61], [10.14, 10.55, 2.2], [7.61, 0.39, 1.89], [4.24, 8.39, 8.8], [7.44, 4.93, 3.82], [1.9, 10.19, 1.95], [3.76, 6.11, 0.25], [8.46, 1.3, 6.92], [6.04, 2.29, 3.43], [4.15, 0.16, 8.57], [5.07, 9.75, 6.0], [6.9, 5.54, 0.86], [0.55, 7.64, 3.11], [1.09, 7.2, 0.31], [5.01, 5.2, 9.12], [9.03, 10.97, 10.57], [4.79, 10.57, 2.89], [2.6, 9.9, 4.96], [1.6, 7.05, 8.67], [3.28, 1.76, 4.97], [3.66, 5.92, 7.02], [5.12, 4.04, 5.39], [1.64, 9.57, 9.59], [5.54, 1.18, 6.6], [9.88, 10.22, 8.09], [9.17, 6.98, 5.16], [6.27, 6.35, 6.36], [1.09, 7.12, 5.94], [10.99, 2.0, 6.56], [7.77, 8.77, 6.43], [1.94, 0.24, 7.26], [6.27, 3.23, 7.9]], "Zr": [[8.23, 6.78, 7.02], [4.37, 9.1, 4.08], [0.89, 10.13, 3.7], [6.89, 10.65, 6.61], [10.89, 6.26, 4.59], [3.68, 0.22, 6.31], [10.86, 6.59, 9.79], [4.23, 3.15, 3.61], [1.33, 2.68, 5.16], [2.28, 1.24, 9.15], [5.26, 6.89, 8.06], [8.52, 8.94, 9.31], [5.45, 9.81, 9.86], [8.34, 9.74, 1.12], [6.29, 1.93, 1.39], [10.18, 3.7, 7.38], [5.86, 5.87, 4.42], [3.69, 10.81, 1.17], [9.34, 0.93, 8.87], [10.85, 3.4, 10.58], [9.42, 1.48, 2.35], [10.28, 7.27, 1.57], [4.39, 4.0, 7.37], [1.6, 5.55, 7.14], [3.97, 4.01, 10.79], [1.87, 2.45, 1.51], [5.6, 1.63, 8.99], [8.41, 4.81, 1.94], [8.67, 8.92, 4.48], [2.67, 8.0, 10.24], [9.91, 0.65, 5.43]]}}, "density": {"method": "The volume that VASP's r²SCAN+rVV10 gave after the learned potential's quench.", "known_error": "It was 4% from the measured density (root mean square) in 45 oxide glasses and dense films.", "g_per_cm3": 5.62}, "thermal_conductivity": {"method": "Calculated by the harmonic theory of Allen and Feldman, in r²SCAN+rVV10 without spin, by our plane-wave PAW DFT code. That relaxed the cell's atoms again at its volume, to 0.003 eV/Å, and found its force constants by perturbation theory, at 500 eV and Γ. They were interpolated to 4×4×4 wavevectors, with the long-ranged forces of the Born charges. A mode's diffusivity sums its couplings to the others by the heat flux, and we gave that sum's delta function a Gaussian's standard deviation of 1.1 meV, which is four spacings of the lower half of the modes. The modes have Bose–Einstein statistics, and the structure is frozen at every temperature. Anharmonicity, the long free paths of sound waves, any electrons' heat and a film's interfaces are left out.", "known_error": "It usually reads low, and it failed its check on films. For about 55 bulk oxide glasses at room temperature, it gave a median 0.8 of the measured value, and 0.65 to 1.1 for eight in ten. About a quarter of those were measured as diffusivities, which we multiplied by our own heat capacities. For 19 oxide and nitride films the median was 0.8 too, but that range was 0.5 to 1.6, and it predicted the changes between one laboratory's films no better than assuming none. In–Zn and In–Ga–Zn oxides read 0.45 to 0.75, and no oxide of Hf or Zr could be checked. Other temperatures are nearly unchecked, and the cold values can be much lower still, as Si₃N₄'s was at 100 K.", "at_300_k_w_per_m_k": 0.896, "along_x_y_and_z_at_300_k_w_per_m_k": [0.913, 0.866, 0.909], "by_temperature_w_per_m_k": {"100 K": 0.456, "150 K": 0.63, "200 K": 0.752, "250 K": 0.837, "300 K": 0.896, "400 K": 0.968, "500 K": 1.01, "600 K": 1.03}}, "dielectric_response": {"method": "Perturbation theory in r²SCAN+rVV10 by our DFT code, on a shifted 2×2×2 mesh, with the ions' part from the harmonic modes at Γ. One soft mode can dominate that part in a cell.", "known_error": "These weren't themselves checked against measurements. In 356 oxide cells both constants were a median 2% above those of a method in VASP, whose static constant erred by about 25% against measured oxides. That one was 1.6 to 1.8 times too high for five of nine films with much La or Zr, and only 0.4 to 0.6 of the four highest measured constants, those of Nb₂O₅, SrTa₂O₆, LaLuO₃ and a bismuth borate.", "electronic_dielectric_constant": 5.52, "static_dielectric_constant": 24.7, "mean_born_charges_e": {"La": 4.26, "N": -3.35, "O": -2.7, "Zr": 4.96}}, "notes_on_the_results": {"remarks": ["1 of the 6 melts showed Bragg peaks at first, and ended amorphous only when cooled again, faster."]}, "run_times": ["r²SCAN+rVV10 relaxation, perturbation theory with a field and Allen–Feldman sums in our DFT code (99 atoms): 635 s on 16 vCPUs (AMD EPYC)."]}